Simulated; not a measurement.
{"formula": "K3Na2LiPoO6", "space_group": "Cc", "property": "relaxed structure and formation energy", "method": {"name": "r²SCAN", "program": "our DFT code", "known_error": "On oxides and halides in our tests, it missed measured formation enthalpies by 0.07 eV per atom and volumes by 1% on average."}, "notes": ["A learned potential took the relaxation's first steps, and DFT finished it. No distortion of lower symmetry was looked for, except any that an order of spins or orbitals brings, so the crystal may be unstable against one.", "The values with spin–orbit coupling rest on a further run, with no atom moved. All the others leave it out. In our tests on six compounds, our DFT code and VASP differed by 0.01 eV per atom on average in the coupling's effect on the formation energy.", "The hull is built from a list of measured and predicted phases of these elements, in the same method. Most of those were relaxed by a learned potential and then loosely by DFT, which in a few left the potential's cell as it was.", "Without spin–orbit coupling, which lowers free atoms of Tl, Pb, Bi and Po, the cohesive energy is too high.", "The density takes Po's mass number as 209.", "A label such as K1 counts that element's sites, in the structure's order.", "Our list of phases has no other structure of this formula, so none was compared.", "Nearly all the compounds of Po from which the hull is built are copies of like elements' compounds, so a missing competing phase is likelier than usual.", "Polonium has no stable isotope, so this crystal is radioactive."], "caution": "Some of these results are doubtful; see the notes after them.", "values": {"formation_energy_eV_per_atom": -1.534, "energy_above_hull_meV_per_atom": 0, "cohesive_energy_eV_per_atom": 3.49, "band_gap_eV": 2.02, "gap_is_direct": false, "least_direct_gap_eV": 2.04, "density_g_per_cm3": 4.03, "volume_Å3_per_atom": 15.05, "magnetic_order": "none", "formation_energy_with_spin_orbit_eV_per_atom": -1.479, "band_gap_with_spin_orbit_eV": 2.05, "least_direct_gap_with_spin_orbit_eV": 2.07, "dimensions_of_bonding": 3, "is_polar": true, "nearest_neighbours_Å": {"Li–O": 1.92, "Po–O": 2.05, "Na–O": 2.27, "K–O": 2.55}, "neighbours": {"K1 and K3": "6 O at 2.64 to 3.23 Å, 1 Li at 3.07 to 3.11 Å and 1 Na at 2.97 to 3.20 Å [more O from 3.43 Å]", "K2": "6 O at 2.55 to 2.88 Å", "Na1 and Na2": "5 O at 2.27 to 2.51 Å [more O from 3.09 Å]", "Li": "4 O at 1.92 to 2.05 Å [LiO₄, with angles of 92 to 131°]", "Po": "6 O (2 at 2.05, 3 at 2.08 and 1 at 2.10 Å) [PoO₆ octahedron, angles 86 to 95°]", "O1": "1 Po at 2.05 Å, 2 Na at 2.50 and 2.51 Å and 4 K (1 at 2.55, 1 at 2.87 and 2 at 2.88 Å)", "O2": "1 Li at 1.92 Å, 1 Po at 2.08 Å, 1 Na at 2.37 Å and 3 K (1 at 2.66, 1 at 2.71 and 1 at 2.78 Å)", "O3": "1 Li at 1.93 Å, 1 Po at 2.10 Å, 1 Na at 2.32 Å and 3 K (1 at 2.64, 1 at 2.97 and 1 at 3.23 Å)", "O4": "1 Po at 2.05 Å, 2 Na at 2.36 and 2.43 Å and 3 K (1 at 2.62, 1 at 2.81 and 1 at 2.88 Å)", "O5": "1 Li at 2.03 Å, 1 Po at 2.08 Å, 2 Na at 2.27 and 2.34 Å and 3 K (1 at 2.68, 1 at 2.84 and 1 at 3.09 Å)", "O6": "1 Li at 2.05 Å, 1 Po at 2.08 Å, 2 Na at 2.35 and 2.39 Å and 2 K at 2.67 and 2.90 Å"}, "shortest_distances_of_other_pairs_Å": {"Na–Li": 2.69, "Na–Na": 2.73, "Li–Po": 2.86, "K–Li": 2.91, "Na–Po": 3.22, "K–K": 3.36, "K–Po": 3.59}, "lowest_mixture_of_other_formulas": [{"formula": "K4Na2PoO6", "space_group": "P2_1/c", "share_of_atoms": 0.5, "formation_energy_eV_per_atom": -1.452, "structure_is_by_analogy": true}, {"formula": "K3Li3PoO6", "space_group": "Pnma", "share_of_atoms": 0.333, "formation_energy_eV_per_atom": -1.634, "structure_is_by_analogy": true}, {"formula": "Na6PoO6", "space_group": "R-3", "share_of_atoms": 0.167, "formation_energy_eV_per_atom": -1.504, "structure_is_by_analogy": true}], "energy_above_that_mixture_meV_per_atom": -13}, "structure": {"cell": {"a": 9.375, "b": 12.085, "c": 6.917, "beta": 93.33}, "sites": [["K", "4a", 0, 0.0182, 0], ["K", "4a", 0.1456, 0.4578, 0.5365], ["K", "4a", 0.3279, 0.0493, 0.3426], ["Na", "4a", 0.0442, 0.2712, 0.8835], ["Na", "4a", 0.2416, 0.287, 0.1876], ["Li", "4a", 0.1342, 0.2172, 0.5335], ["Po", "4a", 0.386, 0.2423, 0.7836], ["O", "4a", 0.0045, 0.3843, 0.1779], ["O", "4a", 0.0684, 0.1593, 0.2855], ["O", "4a", 0.2024, 0.1431, 0.7686], ["O", "4a", 0.2687, 0.3712, 0.8849], ["O", "4a", 0.3276, 0.2886, 0.5007], ["O", "4a", 0.4469, 0.1989, 0.0669]], "relaxed_in": "r²SCAN", "before_relaxation": {"source": "a guess, made by putting other elements into another crystal's structure, with its cell estimated from like compounds, by learned potentials and a fit to DFT's volumes", "space_group": "Cc", "cell": {"a": 9.361, "b": 12.071, "c": 6.898, "beta": 93.51}, "sites": [["K", "4a", 0, 0.017, 0], ["K", "4a", 0.1455, 0.4572, 0.5375], ["K", "4a", 0.3283, 0.052, 0.3304], ["Na", "4a", 0.0452, 0.2697, 0.8842], ["Na", "4a", 0.2422, 0.2902, 0.1891], ["Li", "4a", 0.1358, 0.216, 0.5325], ["Po", "4a", 0.3861, 0.2419, 0.7839], ["O", "4a", 0.0052, 0.3851, 0.1768], ["O", "4a", 0.0698, 0.1597, 0.2835], ["O", "4a", 0.2021, 0.1419, 0.7676], ["O", "4a", 0.2671, 0.3709, 0.886], ["O", "4a", 0.3267, 0.2878, 0.4993], ["O", "4a", 0.449, 0.2014, 0.069]]}}, "notes_on_the_results": {"notes": ["Through its 5 O, each Na shares edges with 2 Na, 1 Li and 2 Po, and corners with 1 Li and 1 Po. Through its 4 O, Li shares edges with 2 Na and 2 Po, and corners with 2 Na. Through its 6 O, Po shares edges with 4 Na and 2 Li, and corners with 2 Na. That count leaves out K.", "The formation energy is relative to bcc K, bcc Na, bcc Li, simple cubic Po and O₂ molecules.", "The relaxed crystal is itself among the listed phases, one built by analogy with a form of K₃Na₂LiTeO₆.", "No moments survive from a start with parallel spins.", "The band gap is indirect, from the zone-boundary point k = (0, 1, 0) to Γ. The least direct gap lies at Γ. Here k is in the reciprocal axes of the conventional cell.", "Spin–orbit coupling narrows the gap in r²SCAN little, if at all. In our tests on such compounds of Pb, Bi or Po, that gap was typically 20 to 30% narrower than HSE06's, which may itself be too wide."]}, "run_times": {"relaxation_and_ground_state": ["The learned potential PET-MAD, first guess at the structure, which DFT may not use (26 atoms): 8 s on 4 vCPUs (Intel Xeon).", "Our DFT code, r²SCAN single point, 2 runs (26 atoms, 24 k-points): 41 s and 2.6 min (spin-polarised) on 4 vCPUs (Intel Xeon).", "Our DFT code, r²SCAN single point (26 atoms, 96 k-points): 21 s on 16 vCPUs (Intel Xeon).", "Our DFT code, r²SCAN relaxation (26 atoms, 24 k-points, 9 steps): 99 s on 16 vCPUs (Intel Xeon).", "Our DFT code, r²SCAN single point with band energies (26 atoms, 24 k-points, bands at 74 k-points): 54 s on 16 vCPUs (Intel Xeon).", "Our DFT code, r²SCAN single point with band energies (26 atoms, 24 k-points, bands at 10 k-points): 68 s on 4 vCPUs (Intel Xeon).", "Our DFT code, r²SCAN+SOC single point with band energies (26 atoms, 24 k-points, bands at 12 k-points): 2.9 min on 16 vCPUs (Intel Xeon).", "Together these used 1.9 vCPU-hours."]}}